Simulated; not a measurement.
{"formula": "PtZn6Ga12", "space_group": "R-3", "property": "optical response and colour of a metal", "method": {"name": "r²SCAN", "program": "dft", "known_error": "In our tests on 21 metals, its reflectance near 633 nm missed the measured one by 4 percentage points in the median, but by 19 to 28 in copper, TiN and AuAl₂, and in an earlier test by 38 in VN."}, "notes": ["The spectrum is that of independent particles, without local fields or spin–orbit coupling. The free electrons' damping isn't calculated, but taken as 0.1 eV. The transitions between bands are smeared by 0.1 eV, and their lifetimes, which would smooth peaks and dips, are left out.", "A reflectance is a flat surface's at normal incidence, and the colour is that of its mirror reflection in daylight. They and ε are means over polarisations. The film is free-standing and has that mean ε, and the sunlight is AM1.5G. The sphere is far smaller than the wavelength, and a value for a range is a mean over photon energy.", "The lowest plasmon is taken as the first energy at which ε₁ rises through zero with an ε₂ under 2, or under 5 if that zero is sharp. The strongest peak of energy loss can lie far higher. Over 8 eV ε₁ often grazes zero, so the plasmon can be many eV wide, and another zero could have counted. Its energy hasn't been tested against measurement."], "structure": {"cell": {"a": 10.613, "c": 10.169}, "sites": [["Pt", "3a", 0, 0, 0], ["Zn", "18f", 0.0342, 0.1586, 0.6872], ["Ga", "18f", 0.0571, 0.2675, 0.4332], ["Ga", "18f", 0.0638, 0.2539, 0.9277]], "relaxed_in": "r²SCAN", "starting_structure": "a calculated one from the Alexandria database"}, "values": {"unscreened_plasma_energy_of_free_electrons_eV": 5.32, "least_unscreened_plasma_energy_over_polarisations_eV": 5.0, "polarisation_of_plasmon_and_onset": "along c", "lowest_plasmon_eV": 13.47, "interband_onset_eV": null, "reflectance_percent": {"450 nm": 77, "550 nm": 77, "633 nm": 77, "650 nm": 77}, "permittivity_at_633_nm": {"ε1": -25, "ε2": 34}, "interband_ε2": {"0.5 eV": 160, "0.75 eV": 108, "1 eV": 86, "1.25 eV": 66, "1.5 eV": 48, "2 eV": 33, "3 eV": 13, "5 eV": 3.9}, "plasmonic_quality_−ε1/ε2_at_633_nm": 0.73, "colour_CIELAB": {"L*": 90, "a*": 0, "b*": 0, "C*": 0}, "sunlight_absorbed_by_an_opaque_piece_percent": 21, "daylight_through_a_10_nm_film_percent": 11, "width_of_hyperbolic_range_eV": 0.0, "absorption_of_a_small_sphere_in_water_um2_per_um3": {"400 to 700 nm": 7.1, "700 to 1350 nm": 2.0}, "mean_interband_ε2_from_800_to_2500_nm": 88}, "ground_state": {"method": "r²SCAN", "program": "dft", "energy_above_hull_meV_per_atom": 85, "magnetic_order": "none"}, "notes_on_the_results": {"notes": ["The free electrons' plasma energy is 5.32 eV (5.0 across c and 5.9 along c). The plasmon is given for light polarised along c, where the crystal conducts best. With the transitions between bands, the lowest plasmon lies at 13.47 eV, where that polarisation's ε₁ rises through zero and ε₂, with the free electrons' part, is 0.45.", "For light polarised along c, the ε₂ of the transitions between bands is already over 1 at 0.3 eV, the lowest energy that is looked at, so no onset is given. A clear window, in which it stays under 1 just above the plasmon, is looked for only where the plasmon lies under 5 eV.", "At 633 nm, depending on the polarisation, it reflects 74% across c and 81% along c, a contrast of 6 points by the unrounded values.", "The absorption of a small sphere of it in water has no strong, clear peak between 0.5 and 5 eV, but rises to 70 μm² per μm³ by 5 eV. The sphere's plasmon needs ε₁ near −3.5 and a small ε₂."]}, "run_times": {"this_property": ["r²SCAN single point with independent-particle optics (19 atoms, 176 k-points, 228 bands, k·p interpolation between the k-points): 1.7 min on 16 vCPUs (Intel Xeon)."]}}